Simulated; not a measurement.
{"formula": "NdPdSb", "space_group": "P6_3/mmc", "property": "vacancy", "of": {"defect": "Sb vacancy", "charge": 0}, "method": {"name": "r²SCAN supercell, relaxed in a fixed cell", "program": "our DFT code", "known_error": "In 25 pure metals the vacancy's energy was 0.3 eV from the measured one on average and up to 1.1 eV off; no alloy or metallic compound was checked, and of magnetic compounds only two oxides, whose O vacancies were 0.3 and 0.9 eV too high."}, "notes": ["It is in a supercell of 48 atoms that repeats every 11.3 Å.", "The 4f electrons of Nd are held in the core, so their moments are left out, and their number can't change beside a vacancy.", "In the compound the chemical potential of Sb is at most its element's, and wherever it is lower, the vacancy costs less by as much.", "The values leave out spin–orbit coupling.", "The remaining notes are on the crystal's structure and ground state.", "A real form can lie above another if it is made at high pressure or temperature. DFT can also misrank two forms, as r²SCAN puts rutile above anatase, and hcp Co above bcc.", "Nd is calculated as trivalent, with its 4f electrons held in the core, so their moment and levels are left out. Its PAW file is pslibrary's, regenerated with an added f projector that was set by agreement with VASP.", "The ground state's values with spin–orbit coupling are our DFT code's without it, plus the changes that VASP finds in r²SCAN, since our DFT code can't add it with our PAW files that hold 4f electrons in the core."], "caution": "Some of these results are doubtful; see the notes after them.", "structure": {"cell": {"a": 4.584, "c": 8.05}, "sites": [["Nd", "2a", 0, 0, 0], ["Pd", "2c", "1/3", "2/3", 0.25], ["Sb", "2d", "1/3", "2/3", 0.75]], "relaxed_in": "r²SCAN", "starting_structure": "a calculated one from the Materials Project"}, "values": {"formation_energy_with_its_atom_put_in_its_element_eV": 3.4, "the_same_with_no_atom_moved_eV": 3.88, "element_as": "rhombohedral Sb (space group R-3m)", "change_of_net_moment_without_4f_moments_muB": 0.0}, "ground_state": {"method": "r²SCAN", "program": "our DFT code", "energy_above_hull_meV_per_atom": 37, "magnetic_order_without_4f_moments": "none"}, "notes_on_the_results": {"notes": ["Another defect let the crystal relax to a form that is 7 meV per atom lower, so the crystal may be unstable, though in a metal so small a gain may come from the sampling of k-points.", "Relaxing moves the nearest atoms: 3 Pd by 0.98 Å inwards on average. The distances that shorten by 0.4 Å or more, to under 3.6 Å, are 3 Pd–Pd from 4.58 to 2.88 Å.", "A learned potential (PET-OMat) finds the crystal itself ready to distort, which may be its own error, so DFT started from the undistorted crystal. Other minima weren't looked for, and one may be lower.", "The remaining notes are on the crystal's structure and ground state.", "The crystal lies 37 meV per atom above another structure of this formula, one built by analogy with a form of YPdSb, in space group F-43m."]}, "run_times": {"this_property": ["The learned potential PET-OMat, relaxations of a supercell with a vacancy (47 atoms, 1 defect position): 30 s on 16 vCPUs (AMD EPYC).", "Our DFT code, r²SCAN relaxation in a fixed cell, 2 runs (16 k-points): 37 s (48 atoms, 4 steps) and 70 s (47 atoms, 9 steps) on 16 vCPUs (AMD EPYC).", "Our DFT code, r²SCAN single point, 4 runs (47 atoms): from 23 s (16 k-points) to 1.8 min (5×5×5 k-mesh) on 16 vCPUs (AMD EPYC), summing to 4.2 min.", "Our DFT code, r²SCAN single point, 2 runs (6 atoms): 9 s (128 k-points) and 24 s (1,000 k-points) on 4 vCPUs (AMD EPYC).", "Together these used 1.8 vCPU-hours.", "Its runs, timed or not, include those on the perfect crystal, but not any shared ones behind its element's energy."]}}